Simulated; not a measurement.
{"formula": "YPSe4", "space_group": "P-1", "property": "infrared spectrum", "method": {"name": "r²SCAN+rVV10, from the harmonic vibrations at Γ and the Born charges, with the response to a field in r²SCAN", "program": "dft", "known_error": "In our tests of r²SCAN on 200 measured infrared and Raman lines of 41 crystals, half of the frequencies were within 1.6% and nine in ten within 7%, soft ones worst, but no intensity was compared with a measurement."}, "notes": ["By symmetry, the optical modes are 18Ag, seen in Raman spectra alone; and 15Au, seen in infrared spectra alone.", "Only a few kinds of bond are examined in naming a mode's motion, so it may also stretch others.", "The lines are at their harmonic, transverse frequencies. Stability away from Γ wasn't calculated. Intensities are areas, averaged over directions and for a mole of the formula as it's written. A relative one has the largest as 100, and is null where symmetry forbids the line. Only the main shares of the kinetic energy are given.", "The remaining notes are on the crystal's structure and ground state.", "The gap in r²SCAN+rVV10 is typically 20 to 30% too narrow, by our tests."], "structure": {"cell": {"a": 6.676, "b": 6.862, "c": 7.138, "alpha": 85.67, "beta": 87.79, "gamma": 83.23}, "sites": [["Y", "2i", 0.2076, 0.2061, 0.0648], ["P", "2i", 0.3048, 0.7625, 0.7968], ["Se", "2i", 0.0861, 0.0282, 0.7352], ["Se", "2i", 0.1123, 0.5257, 0.7595], ["Se", "2i", 0.3857, 0.7688, 0.0966], ["Se", "2i", 0.4287, 0.258, 0.386]], "relaxed_in": "r²SCAN+rVV10", "starting_structure": "a calculated one from the Open Quantum Materials Database"}, "values": {"infrared_active_lines": 15, "strongest_line_cm-1": 464, "its_intensity_km_per_mol": 307, "total_intensity_km_per_mol": 1220, "highest_polar_longitudinal_frequency_cm-1": 481, "lines": [{"frequency_cm-1": 55, "symmetry": "Au", "relative_intensity": 2, "raman_active": false, "kinetic_energy": "Se 88%", "motion": "turns PSe₄ groups"}, {"frequency_cm-1": 66, "symmetry": "Ag", "relative_intensity": null, "raman_active": true, "kinetic_energy": "Se 82%"}, {"frequency_cm-1": 69, "symmetry": "Ag", "relative_intensity": null, "raman_active": true, "kinetic_energy": "Se 80%", "motion": "shifts PSe₄ groups"}, {"frequency_cm-1": 73, "symmetry": "Ag", "relative_intensity": null, "raman_active": true, "kinetic_energy": "Se 57%, Y 43%"}, {"frequency_cm-1": 79, "symmetry": "Au", "relative_intensity": 0, "raman_active": false, "kinetic_energy": "Se 96%", "motion": "turns PSe₄ groups"}, {"frequency_cm-1": 88, "symmetry": "Ag", "relative_intensity": null, "raman_active": true, "kinetic_energy": "Se 81%", "motion": "shifts PSe₄ groups"}, {"frequency_cm-1": 93, "symmetry": "Ag", "relative_intensity": null, "raman_active": true, "kinetic_energy": "Se 61%, Y 38%"}, {"frequency_cm-1": 95, "symmetry": "Ag", "relative_intensity": null, "raman_active": true, "kinetic_energy": "Se 89%"}, {"frequency_cm-1": 109, "symmetry": "Au", "relative_intensity": 7, "raman_active": false, "kinetic_energy": "Se 92%", "motion": "bends PSe₄ groups"}, {"frequency_cm-1": 111, "symmetry": "Ag", "relative_intensity": null, "raman_active": true, "kinetic_energy": "Se 88%", "motion": "turns PSe₄ groups"}, {"frequency_cm-1": 118, "symmetry": "Au", "relative_intensity": 0, "raman_active": false, "kinetic_energy": "Se 98%", "motion": "turns PSe₄ groups"}, {"frequency_cm-1": 122, "symmetry": "Au", "relative_intensity": 5, "raman_active": false, "kinetic_energy": "Se 67%, Y 22%", "motion": "bends PSe₄ groups"}, {"frequency_cm-1": 132, "symmetry": "Ag", "relative_intensity": null, "raman_active": true, "kinetic_energy": "Se 91%", "motion": "stretches Y–Se"}, {"frequency_cm-1": 136, "symmetry": "Ag", "relative_intensity": null, "raman_active": true, "kinetic_energy": "Se 68%, Y 29%", "motion": "bends PSe₄ groups"}, {"frequency_cm-1": 137, "symmetry": "Au", "relative_intensity": 9, "raman_active": false, "kinetic_energy": "Se 67%, Y 24%", "motion": "bends PSe₄ groups"}, {"frequency_cm-1": 144, "symmetry": "Au", "relative_intensity": 29, "raman_active": false, "kinetic_energy": "Se 52%, Y 44%", "motion": "stretches Y–Se"}, {"frequency_cm-1": 147, "symmetry": "Ag", "relative_intensity": null, "raman_active": true, "kinetic_energy": "Se 76%, Y 20%", "motion": "bends PSe₄ groups"}, {"frequency_cm-1": 154, "symmetry": "Au", "relative_intensity": 37, "raman_active": false, "kinetic_energy": "Se 53%, Y 46%", "motion": "stretches Y–Se"}, {"frequency_cm-1": 158, "symmetry": "Ag", "relative_intensity": null, "raman_active": true, "kinetic_energy": "Se 66%, Y 32%", "motion": "stretches Y–Se"}, {"frequency_cm-1": 165, "symmetry": "Au", "relative_intensity": 6, "raman_active": false, "kinetic_energy": "Se 95%", "motion": "bends PSe₄ groups"}, {"frequency_cm-1": 171, "symmetry": "Ag", "relative_intensity": null, "raman_active": true, "kinetic_energy": "Se 71%, Y 28%", "motion": "stretches Y–Se"}, {"frequency_cm-1": 181, "symmetry": "Ag", "relative_intensity": null, "raman_active": true, "kinetic_energy": "Se 85%", "motion": "bends PSe₄ groups"}, {"frequency_cm-1": 185, "symmetry": "Au", "relative_intensity": 63, "raman_active": false, "kinetic_energy": "Se 69%, Y 27%", "motion": "bends PSe₄ groups"}, {"frequency_cm-1": 192, "symmetry": "Ag", "relative_intensity": null, "raman_active": true, "kinetic_energy": "Se 53%, Y 47%", "motion": "stretches Y–Se"}, {"frequency_cm-1": 209, "symmetry": "Au", "relative_intensity": 18, "raman_active": false, "kinetic_energy": "Se 53%, Y 46%", "motion": "stretches Y–Se"}, {"frequency_cm-1": 232, "symmetry": "Ag", "relative_intensity": null, "raman_active": true, "kinetic_energy": "Se 99%", "motion": "stretches P–Se symmetrically"}, {"frequency_cm-1": 234, "symmetry": "Au", "relative_intensity": 0, "raman_active": false, "kinetic_energy": "Se 100%", "motion": "stretches P–Se symmetrically"}, {"frequency_cm-1": 405, "symmetry": "Au", "relative_intensity": 75, "raman_active": false, "kinetic_energy": "P 82%, Se 18%", "motion": "stretches P–Se antisymmetrically"}, {"frequency_cm-1": 410, "symmetry": "Ag", "relative_intensity": null, "raman_active": true, "kinetic_energy": "P 81%, Se 18%", "motion": "stretches P–Se antisymmetrically"}, {"frequency_cm-1": 429, "symmetry": "Ag", "relative_intensity": null, "raman_active": true, "kinetic_energy": "P 81%, Se 18%", "motion": "stretches P–Se antisymmetrically"}, {"frequency_cm-1": 431, "symmetry": "Au", "relative_intensity": 46, "raman_active": false, "kinetic_energy": "P 81%, Se 17%", "motion": "stretches P–Se antisymmetrically"}, {"frequency_cm-1": 464, "symmetry": "Au", "relative_intensity": 100, "raman_active": false, "kinetic_energy": "P 82%, Se 17%", "motion": "stretches P–Se antisymmetrically"}, {"frequency_cm-1": 472, "symmetry": "Ag", "relative_intensity": null, "raman_active": true, "kinetic_energy": "P 82%, Se 17%", "motion": "stretches P–Se antisymmetrically"}]}, "ground_state": {"method": "r²SCAN+rVV10", "program": "dft", "energy_above_hull_meV_per_atom": 0, "magnetic_order": "none"}, "notes_on_the_results": {"notes": ["The Born charges, as means over directions and each element's atoms, are 3.22 for Y, 2.20 for P and −1.36 for Se. A line's dipole needn't follow from the mean Born charges, since their principal values run from 2.11 to 4.31 for Y, from 1.19 to 3.20 for P and from −2.26 to −0.43 for Se."]}, "run_times": {"this_property": ["r²SCAN+rVV10 finite-difference Γ-point phonons with their ground state (12 atoms, 48 k-points): 4.2 min on 16 vCPUs (Intel Xeon).", "r²SCAN DFPT permittivity and Born charges with their ground state (12 atoms, 48 k-points, further k-points of its own for the field's response): 80 s on 16 vCPUs (Intel Xeon).", "Together these used 88 vCPU-minutes."]}}